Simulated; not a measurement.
{"formula": "InP", "space_group": "F-43m", "property": "the elastic constants, and the bulk, shear and Young's moduli, in a hybrid", "method": {"name": "small strains in a hybrid, starting from the crystal as relaxed in r²SCANh", "program": "dft", "run_in": "r²SCANh", "as_run": ["The DFT code strained the relaxed crystal in r²SCANh. Its stresses are corrected for a coarse k-mesh by runs of r²SCAN."], "in_general": "The crystal is strained slightly along each independent direction, in the hybrid that relaxed it and its own magnetic order. Each cell's atoms are relaxed on a coarse k-mesh, and r²SCAN's change of stress on a fine one corrects for that, except in a magnetic or correlated insulator, or where a strain nearly closes r²SCAN's gap. The moduli are Hill's means at 0 K. The DFT code relaxes the crystal and each strained cell's atoms, and gives the stresses. Our own scripts combine them and fit the constants."}, "notes": ["The DFT code strained the relaxed crystal in r²SCANh. Its stresses are corrected for a coarse k-mesh by runs of r²SCAN."], "structure": {"cell": {"a": 5.893}, "sites": [["In", "4a", 0, 0, 0], ["P", "4c", 0.25, 0.25, 0.25]], "relaxed_in": "r²SCANh", "starting_structure": "a measured one from the Crystallography Open Database"}, "values": {"bulk_modulus_in_GPa": 71, "shear_modulus_in_GPa": 36, "Young's_modulus_in_GPa": 92}, "notes_on_the_results": {"notes": ["Elastic constants in GPa (atoms relaxed under strains of about 1%): C₁₁ = 102, C₁₂ = 55.5, C₄₄ = 47.9.", "A polycrystal, by Hill's mean: bulk modulus 71.0 GPa, shear modulus 35.8 GPa, Young's modulus 92.0 GPa, Poisson's ratio 0.28.", "Held at the hybrid's lattice and not its own, and with its atoms relaxed, r²SCAN gives a bulk modulus of 70.5 GPa and a shear modulus of 34.4 GPa."]}, "run_times": {"this_calculation": ["r²SCAN relaxation in a fixed cell for the elastic constants, 3 runs (2 atoms, 7×7×7 k-mesh): from 4 s (1 step) to 15 s (3 steps) on 4 vCPUs (Intel Xeon), summing to 33 s.", "r²SCANh relaxation in a fixed cell for the elastic constants, 2 runs (2 atoms, 5×5×5 k-mesh, 2 steps): 29 to 30 s each on 16 vCPUs (AMD EPYC).", "r²SCAN single point for the elastic constants, 4 runs (2 atoms): from 2 s (5×5×5 k-mesh) to 4 s (7×7×7 k-mesh) on 4 vCPUs, summing to 11 s.", "Together these used 19 vCPU-minutes."]}}